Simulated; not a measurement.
{"formula": "BaLaPd2Sn4", "space_group": "Amm2", "property": "Bader charges", "method": {"name": "r²SCAN, with Bader's analysis of the density", "program": "our DFT code", "known_error": "In our tests on over 100 crystals, our DFT code's and VASP's mean charges of an element differed by 0.01 e in the median, and by about 0.3 e at most, in perchlorates, where our DFT code's match a calculation with all the electrons."}, "notes": ["Sites are numbered by element in the order of the structure's list, and are given only where an element's atoms differ by 0.05 e or more.", "A Bader charge is not an oxidation state: in a salt it's usually smaller, and in an alloy it also counts how the atoms share the space.", "Our own script averages the atoms' charges, and gives any maximum of the density on a bond between two like atoms of a non-metal or metalloid to those atoms.", "Electrons between the atoms, as in an electride, count as an atom's unless the density has a maximum there.", "The values leave out spin–orbit coupling."], "values": {"mean_charges_e": {"Ba": 1.25, "La": 1.55, "Pd": -0.95, "Sn": -0.22}, "charges_of_unlike_sites_e": {"Pd1": -1.02, "Pd2": -0.89, "Sn1": 0.14, "Sn2": -0.58, "Sn3": -0.57, "Sn4": 0.13}, "mean_basin_volumes_Å3": {"Ba": 27.0, "La": 25.4, "Pd": 23.5, "Sn": 28.5}}, "structure": {"cell": {"a": 4.675, "b": 4.699, "c": 19.427}, "sites": [["Ba", "2a", 0, 0, 0], ["La", "2b", 0.5, 0, 0.2207], ["Pd", "2a", 0, 0, 0.7859], ["Pd", "2b", 0.5, 0, 0.4277], ["Sn", "2a", 0, 0, 0.3568], ["Sn", "2a", 0, 0, 0.6527], ["Sn", "2b", 0.5, 0, 0.5679], ["Sn", "2b", 0.5, 0, 0.8557]], "relaxed_in": "r²SCAN", "starting_structure": "a calculated one from the Open Quantum Materials Database"}, "ground_state": {"method": "r²SCAN", "program": "our DFT code", "energy_above_hull_meV_per_atom": 9, "magnetic_order": "none"}, "run_times": {"this_property": ["Our DFT code, r²SCAN single point with Bader charges (8 atoms, 432 k-points): 57 s on 4 vCPUs (AMD EPYC)."]}}